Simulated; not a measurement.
{"formula": "Mg2Pd3Cu3", "space_group": "Pmmm", "property": "plasma frequency and Fermi velocity", "method": {"name": "r²SCAN", "program": "The DFT code and BoltzTraP2 26.3.1", "known_error": "In our tests on 28 metals, its plasma frequencies missed the measured ones by 13% in the median and were mostly too high, most of all in the magnets Fe and FeSn, at 1.7 and 2.6 times the measured."}, "notes": ["BoltzTraP2 interpolated the bands from 308 irreducible k-points. The sums over the Fermi surface are at 300 K, without spin–orbit coupling. The plasma frequency is Drude's, unscreened. All electrons are taken to have one mean free path λ, which isn't calculated. Correlations that make electrons heavier are left out."], "structure": {"cell": {"a": 3.899, "b": 4.002, "c": 7.146}, "sites": [["Mg", "2q", 0, 0, 0.2477], ["Pd", "1b", 0.5, 0, 0], ["Pd", "1d", 0.5, 0, 0.5], ["Pd", "1e", 0, 0.5, 0], ["Cu", "1g", 0, 0.5, 0.5], ["Cu", "2t", 0.5, 0.5, 0.2553]], "relaxed_in": "r²SCAN", "starting_structure": "a calculated one from the Alexandria database"}, "values": {"plasma_frequency_eV": 5.47, "rms_fermi_velocity_1e5_m_per_s": 8.81, "resistivity_times_mean_free_path_1e-16_ohm_m2": 15.4, "lowest_plasma_frequency_eV": 5.22, "highest_plasma_frequency_eV": 5.76, "resistivity_times_mean_free_path_along_best_axis_1e-16_ohm_m2": 14.2, "resistivity_times_mean_free_path_along_worst_axis_1e-16_ohm_m2": 16.4}, "ground_state": {"method": "r²SCAN", "program": "dft", "energy_above_hull_meV_per_atom": 43, "magnetic_order": "none"}, "notes_on_the_results": {"notes": ["The plasma frequency is 5.76 eV along c, 5.43 along a and 5.22 along b, with a root mean square of 5.47. On their own k-mesh, these sums have 0.21 states per eV and atom at the Fermi level.", "The resistivity times λ is 14.2 × 10⁻¹⁶ Ω m² along c, 15.8 along a and 16.4 along b, with a harmonic mean of 15.4."]}, "run_times": {"this_property": ["r²SCAN single point with band energies (8 atoms, 392 k-points, bands at 125 k-points): 21 s on 4 vCPUs (AMD EPYC).", "r²SCAN single point with band energies, 2 runs (8 atoms, 392 k-points): 9 s (bands at 308 k-points) and 15 s (bands at 320 k-points) on 16 vCPUs (AMD EPYC).", "BoltzTraP2, band interpolation and Boltzmann transport, 2 runs (8 atoms, 5 bands): 9 s (308 irreducible k-points) and 10 s (125 irreducible k-points) on 4 vCPUs (AMD EPYC).", "Together these used 9.1 vCPU-minutes."]}}